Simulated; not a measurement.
{"material": "amorphous SiO₂/largely crystalline HfO₂ with an oxide layer of 50% Gd and 50% Tm", "family": "dipole layers between amorphous silica and largely crystalline hafnia", "design": {"dopant": "Tm", "codopant": "Gd", "share": 50}, "added_cations_1e14_per_cm2": {"Gd": 3.63, "Tm": 3.63}, "method": "Learned potentials made this structure. NEP89 quenched the two films, and PET-MAD relaxed them, and then, with every mass set to 25 u, melted the middle of the stack at 5000 K, held it at 3200 K for 4.5 ps, cooled it to 1400 K in 9 ps and then to 100 K, and relaxed it. r²SCAN in VASP at 420 eV (PAW, Γ point, dipole correction) then relaxed it for up to 12 steps, towards 0.12 eV/Å. Atoms tagged 0 stayed where the potentials put them, and those tagged 2 moved as one body. A threshold shift is the vacuum step of a blank, which is the same stack with a layer of HfO₂, less this stack's. The learned potential is poor for open 4f shells, so it melted Y in place of Gd, and only the DFT relaxation tells the two apart. There Gd is trivalent, with its 4f electrons held in the core, so their levels are left out of the gap. The learned potential is poor for open 4f shells, so it melted Lu in place of Tm, and only the DFT relaxation tells the two apart. There Tm is trivalent, with its 4f electrons held in the core, so their levels are left out of the gap. Our DFT code has no PAW file of Eu, Gd or Yb with 4f in the core, so VASP calculated these cells. The undoped ones are our DFT code's.", "check_against_measurements": "This method missed its check: for six elements, differences between mean shifts were 0.32 V off, where 0.25 was allowed and predicting no change gives 0.44. That supports a large change's direction, and not its size. The other quantities are unchecked. Measured with Gd alone, in other stacks: about −0.35 V from a cap of unknown dose, though +0.11 V without the gate's silicon overlayer (Caraveo-Frescas et al., Applied Physics Letters, 2012). No measured shift was compared for Tm.", "limits": "There is no silicon channel, gate metal or fixed charge, and the layer was put at the interface by hand. The potentials have no explicit long-range electrostatics. PET-MAD's energies favour large dipoles more than r²SCAN's do, so it probably exaggerates differences between layers. The slab's free faces can set its gap. The melt's height is fixed by an assumed volume for each oxide, which the added thickness mostly repeats.", "note": "This is one small glass. Its step scatters from glass to glass by 0.6 to 1.2 V, depending on the layer, so only the mean of many is a prediction. A state's shares are of its weight inside VASP's PAW spheres, and another division would give other shares.", "caution": "Some of these results are doubtful; see the notes after them.", "zero_of_the_shifts": "The blank only adds HfO₂ to HfO₂, which should shift nothing, yet its vacuum step lies 0.26 ± 0.05 V from that of the stack with no layer, for an unknown cause. So the zero of these shifts is unsure by about that much, and those from the blank were mostly more negative than the measured ones.", "threshold_shift_of_all_cells_V": {"mean": -0.281, "standard_error": 0.082, "cells": 128, "mean_from_the_stack_with_no_layer": -0.016}, "r2SCAN": {"vacuum_step_hafnia_less_silica_eV": -3.067, "slab_gap_eV": 2.819, "highest_filled_state_shares": {"O": 0.96, "Si": 0.01, "Hf": 0.0, "Tm": 0.0, "Gd": 0.04}, "lowest_empty_state_shares": {"O": 0.15, "Si": 0.0, "Hf": 0.85, "Tm": 0.0, "Gd": 0.0}, "threshold_shift_V": 2.183, "largest_force_left_eV_per_angstrom": 0.069, "dopants": {"Gd": {"effective_coordination_number": 4.47, "oxygen_bond_angstrom": 2.232, "share_of_its_oxygens_on_Si": 0.33, "share_of_its_oxygens_on_Hf": 0.61}, "Tm": {"effective_coordination_number": 5.5, "oxygen_bond_angstrom": 2.242, "share_of_its_oxygens_on_Si": 0.32, "share_of_its_oxygens_on_Hf": 0.8}}, "Si_O_Si_bridges": 42, "oxygens_on_one_Si": 12, "O_O_bonds": 0}, "structure_from_the_learned_potentials": {"cell_angstrom": [10.5, 10.5, 29.0], "elements": "O Si O O O O Si O O O Si O O Si O O Si Si Si O O Si O O O Si Si O Si O O O Si O O Si Si O O Si O Si O Si O O O O Si Si O O Si O O Si O O Si O O O O O O O Si O O O Si O O O Hf O O O O O Hf O O Hf O O Hf O O O Hf O O O Hf O O O Hf O Hf O O O O O O O O O O O Hf O O Hf Hf Hf O O Hf O O Hf Hf Hf Hf Hf Hf Hf O O O Hf Hf Hf O O O O O O Hf O O O O O O O Tm O Tm O Gd Tm Tm O O Gd Gd O O Gd", "tags": "01001000101100110111010010110011010010011000100000010010000101110110111111221222111211221221211221211122211212222211212222212122211111112111121211111111111111111111", "positions_angstrom": [[7.891, 5.193, 6.512], [9.344, 1.825, 10.513], [6.822, 0.282, 8.242], [1.609, 0.13, 8.193], [1.733, 1.496, 10.54], [0.536, 1.276, 6.071], [8.693, 3.921, 7.177], [8.406, 7.182, 8.214], [3.693, 8.872, 11.949], [0.491, 7.145, 8.106], [8.984, 4.711, 10.299], [7.812, 1.798, 10.051], [2.058, 3.404, 5.563], [9.74, 7.282, 9.152], [9.945, 6.049, 10.203], [6.9, 8.765, 10.14], [4.563, 2.6, 8.451], [2.325, 8.179, 11.445], [1.697, 6.433, 13.767], [4.856, 4.787, 11.904], [5.439, 8.671, 7.946], [9.946, 9.42, 11.475], [3.94, 5.146, 5.424], [1.858, 6.798, 5.833], [2.908, 5.166, 10.013], [4.308, 0.776, 6.122], [3.708, 4.14, 10.961], [1.082, 9.23, 11.83], [6.03, 9.64, 9.096], [7.02, 7.79, 6.04], [5.913, 10.037, 12.613], [3.724, 0.946, 12.167], [7.302, 1.797, 8.508], [9.742, 8.643, 10.072], [4.41, 7.724, 5.678], [0.564, 7.515, 6.51], [9.826, 4.704, 14.622], [9.622, 7.086, 5.882], [4.414, 2.258, 5.374], [2.382, 1.8, 12.007], [9.661, 0.547, 11.48], [1.221, 1.483, 8.995], [6.127, 2.892, 8.549], [3.434, 6.524, 6.16], [6.518, 3.355, 19.695], [3.928, 3.719, 7.497], [5.436, 10.142, 5.765], [4.317, 1.161, 7.714], [8.194, 6.815, 6.633], [3.628, 3.622, 5.908], [8.135, 2.38, 7.224], [2.165, 6.783, 12.263], [0.884, 2.815, 6.492], [3.536, 6.479, 7.77], [10.118, 1.482, 9.138], [1.424, 10.497, 6.571], [8.848, 4.271, 8.737], [2.868, 0.084, 5.834], [5.616, 8.594, 6.329], [9.659, 3.35, 11.025], [0.703, 9.109, 6.252], [2.704, 3.098, 16.372], [2.669, 3.428, 12.079], [4.896, 10.36, 10.069], [10.112, 3.799, 6.403], [4.043, 2.86, 9.975], [3.453, 6.574, 9.374], [1.507, 2.741, 8.008], [4.883, 6.822, 9.988], [9.226, 8.962, 12.867], [4.633, 10.193, 11.668], [2.422, 7.768, 9.892], [8.348, 3.588, 17.872], [4.803, 5.834, 18.026], [10.077, 0.629, 22.097], [8.33, 10.013, 21.81], [10.032, 1.194, 19.907], [6.578, 9.691, 23.622], [8.328, 7.289, 21.618], [8.325, 2.039, 21.61], [1.426, 7.31, 19.392], [8.743, 8.998, 18.564], [8.443, 0.987, 17.721], [4.826, 8.543, 23.199], [10.011, 6.444, 19.755], [1.084, 9.212, 19.01], [1.326, 8.545, 23.203], [1.326, 4.766, 21.812], [6.703, 0.817, 19.881], [4.826, 10.014, 21.807], [8.326, 3.29, 23.196], [3.249, 3.248, 19.52], [8.327, 4.764, 21.81], [1.351, 6.275, 17.715], [7.4, 6.652, 15.532], [3.078, 1.998, 23.566], [3.081, 7.249, 23.575], [6.304, 8.444, 19.104], [6.577, 5.878, 22.101], [3.11, 0.74, 19.927], [10.192, 10.302, 18.032], [1.555, 1.684, 13.443], [4.824, 4.766, 21.811], [6.573, 7.25, 23.57], [6.576, 1.998, 23.564], [3.271, 0.233, 16.12], [6.421, 1.061, 15.64], [4.823, 7.29, 21.615], [6.578, 6.001, 19.964], [4.824, 2.04, 21.61], [10.073, 1.997, 23.569], [1.326, 10.015, 21.81], [3.076, 0.629, 22.095], [1.323, 7.292, 21.62], [0.585, 5.142, 13.644], [8.187, 2.143, 19.439], [8.328, 8.542, 23.201], [2.149, 3.431, 14.531], [3.075, 9.691, 23.622], [1.323, 2.042, 21.613], [4.825, 3.29, 23.196], [10.078, 9.689, 23.626], [10.074, 7.247, 23.578], [4.79, 7.189, 19.479], [10.076, 5.88, 22.104], [1.45, 2.243, 19.557], [1.325, 3.293, 23.198], [6.578, 0.627, 22.094], [3.075, 5.881, 22.103], [8.112, 7.375, 19.461], [3.0, 6.125, 20.004], [4.846, 0.542, 18.021], [5.164, 3.079, 17.578], [4.525, 1.775, 16.057], [6.497, 4.677, 18.091], [4.899, 2.046, 19.451], [6.576, 4.439, 23.624], [8.57, 3.838, 14.194], [7.111, 8.611, 15.94], [7.949, 6.262, 17.75], [6.5, 6.663, 13.756], [10.076, 4.438, 23.626], [2.901, 10.216, 18.033], [3.074, 4.439, 23.626], [3.401, 8.349, 18.638], [4.218, 2.977, 14.415], [0.72, 3.847, 18.764], [9.322, 6.028, 15.456], [6.323, 5.026, 15.954], [2.918, 5.444, 14.422], [0.426, 9.8, 14.302], [0.178, 3.804, 15.724], [10.0, 5.145, 17.62], [9.112, 0.607, 14.62], [6.455, 6.953, 11.28], [6.819, 9.977, 17.686], [5.08, 4.94, 13.977], [1.357, 1.087, 17.955], [0.221, 9.702, 16.321], [8.38, 2.231, 15.72], [2.899, 4.665, 17.923], [1.206, 7.754, 14.473], [7.656, 5.215, 10.992], [7.409, 9.898, 14.073]]}, "structure_after_r2SCAN": {"cell_angstrom": [10.5, 10.5, 29.0], "elements": "O Si O O O O Si O O O Si O O Si O O Si Si Si O O Si O O O Si Si O Si O O O Si O O Si Si O O Si O Si O Si O O O O Si Si O O Si O O Si O O Si O O O O O O O Si O O O Si O O O Hf O O O O O Hf O O Hf O O Hf O O O Hf O O O Hf O O O Hf O Hf O O O O O O O O O O O Hf O O Hf Hf Hf O O Hf O O Hf Hf Hf Hf Hf Hf Hf O O O Hf Hf Hf O O O O O O Hf O O O O O O O Tm O Tm O Gd Tm Tm O O Gd Gd O O Gd", "tags": "01001000101100110111010010110011010010011000100000010010000101110110111111221222111211221221211221211122211212222211212222212122211111112111121211111111111111111111", "positions_angstrom": [[7.891, 5.193, 6.512], [9.354, 1.827, 10.498], [6.822, 0.282, 8.242], [1.609, 0.13, 8.193], [1.727, 1.461, 10.522], [0.536, 1.276, 6.071], [8.693, 3.921, 7.177], [8.406, 7.182, 8.214], [3.741, 8.959, 11.93], [0.491, 7.145, 8.106], [9.001, 4.685, 10.296], [7.818, 1.812, 10.054], [2.058, 3.404, 5.563], [9.74, 7.282, 9.152], [9.911, 6.066, 10.226], [6.908, 8.792, 10.15], [4.563, 2.6, 8.451], [2.398, 8.247, 11.402], [1.691, 6.515, 13.676], [4.794, 4.783, 11.802], [5.439, 8.671, 7.946], [9.999, 9.429, 11.424], [3.94, 5.146, 5.424], [1.858, 6.798, 5.833], [2.813, 5.199, 9.969], [4.308, 0.776, 6.122], [3.627, 4.162, 10.886], [1.134, 9.268, 11.775], [6.03, 9.64, 9.096], [7.02, 7.79, 6.04], [5.946, 10.239, 12.528], [3.727, 1.021, 12.144], [7.302, 1.797, 8.508], [9.759, 8.659, 10.036], [4.41, 7.724, 5.678], [0.564, 7.515, 6.51], [9.761, 4.83, 14.32], [9.622, 7.086, 5.882], [4.414, 2.258, 5.374], [2.367, 1.818, 11.946], [9.684, 0.546, 11.467], [1.221, 1.483, 8.995], [6.127, 2.892, 8.549], [3.434, 6.524, 6.16], [6.29, 3.389, 19.351], [3.928, 3.719, 7.497], [5.436, 10.142, 5.765], [4.317, 1.161, 7.714], [8.194, 6.815, 6.633], [3.628, 3.622, 5.908], [8.135, 2.38, 7.224], [2.308, 6.846, 12.225], [0.884, 2.815, 6.492], [3.536, 6.479, 7.77], [10.116, 1.472, 9.124], [1.424, 10.497, 6.571], [8.848, 4.271, 8.737], [2.868, 0.084, 5.834], [5.616, 8.594, 6.329], [9.722, 3.342, 11.006], [0.703, 9.109, 6.252], [2.526, 2.973, 16.119], [2.569, 3.463, 12.012], [4.886, 10.402, 10.021], [10.112, 3.799, 6.403], [3.99, 2.864, 9.956], [3.411, 6.599, 9.35], [1.507, 2.741, 8.008], [4.83, 6.83, 9.989], [9.308, 8.946, 12.817], [4.649, 10.287, 11.618], [2.432, 7.838, 9.851], [8.17, 3.659, 17.592], [4.633, 5.891, 17.619], [9.851, 0.699, 21.694], [8.103, 10.083, 21.408], [9.821, 1.253, 19.56], [6.351, 9.761, 23.219], [8.102, 7.359, 21.215], [8.098, 2.11, 21.208], [1.226, 7.385, 19.024], [8.508, 9.097, 18.327], [8.253, 1.055, 17.403], [4.6, 8.613, 22.796], [9.794, 6.496, 19.391], [0.871, 9.287, 18.736], [1.1, 8.615, 22.8], [1.099, 4.836, 21.41], [6.469, 0.866, 19.493], [4.6, 10.084, 21.405], [8.1, 3.36, 22.794], [3.042, 3.291, 19.115], [8.101, 4.834, 21.408], [1.14, 6.364, 17.364], [7.312, 6.71, 15.31], [2.851, 2.068, 23.164], [2.855, 7.319, 23.172], [6.071, 8.472, 18.729], [6.35, 5.948, 21.699], [2.878, 0.793, 19.549], [9.961, 10.348, 17.74], [1.494, 1.676, 13.347], [4.598, 4.836, 21.409], [6.347, 7.32, 23.167], [6.349, 2.068, 23.162], [3.006, 0.19, 15.728], [6.256, 1.052, 15.413], [4.596, 7.36, 21.212], [6.345, 6.049, 19.595], [4.598, 2.11, 21.208], [9.847, 2.067, 23.167], [1.1, 10.085, 21.407], [2.85, 0.699, 21.693], [1.097, 7.362, 21.218], [0.532, 5.305, 13.392], [7.971, 2.195, 19.081], [8.102, 8.612, 22.798], [1.993, 3.467, 14.326], [2.849, 9.761, 23.22], [1.097, 2.112, 21.21], [4.599, 3.36, 22.794], [9.852, 9.759, 23.223], [9.848, 7.317, 23.176], [4.566, 7.23, 19.077], [9.85, 5.95, 21.702], [1.251, 2.293, 19.163], [1.098, 3.363, 22.796], [6.352, 0.697, 21.692], [2.849, 5.951, 21.701], [7.878, 7.443, 19.103], [2.794, 6.176, 19.619], [4.561, 0.581, 17.649], [5.002, 3.1, 17.214], [4.336, 1.722, 15.727], [6.3, 4.702, 17.76], [4.668, 2.098, 19.06], [6.349, 4.509, 23.222], [8.536, 3.943, 13.867], [7.032, 8.644, 15.729], [7.758, 6.312, 17.432], [6.374, 6.741, 13.586], [9.849, 4.508, 23.224], [2.633, 10.231, 17.654], [2.848, 4.509, 23.224], [3.158, 8.375, 18.256], [4.099, 3.042, 14.224], [0.529, 3.905, 18.415], [9.22, 6.127, 15.177], [6.305, 4.987, 15.668], [2.803, 5.466, 14.422], [0.531, 9.936, 14.194], [0.113, 3.948, 15.448], [9.807, 5.236, 17.327], [9.121, 0.75, 14.485], [6.485, 6.905, 11.196], [6.603, 10.068, 17.371], [4.948, 5.001, 13.845], [1.115, 1.119, 17.585], [0.055, 9.566, 16.137], [8.153, 2.371, 15.413], [2.691, 4.734, 17.495], [1.264, 7.856, 14.373], [7.659, 5.117, 11.004], [7.493, 9.899, 13.875]]}, "notes_on_the_results": {"known_limit": "Where our DFT code holds a lanthanide's 4f shell in the core, it uses pslibrary's PAW files with an added f projector. That projector was set by agreement with VASP, so a repeat in VASP isn't wholly independent. "}, "run_times": ["melt and quench of 2 cells with the learned potential PET-MAD, 64 runs (164 atoms): 3,252 to 5,712 s each on 4 vCPUs (AMD EPYC, Intel Xeon).", "r²SCAN relaxation in VASP, 128 runs (164 atoms): 1,380 to 11,804 s each on 16 vCPUs (AMD EPYC, Intel Xeon).", "HSE06 single point in VASP, 4 runs (164 atoms): 1,364 to 2,276 s each on 16 vCPUs (AMD EPYC)."]}